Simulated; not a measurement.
{"formula": "Rb2ZnBr4", "space_group": "P2_1/c", "property": "orbital make-up of the electronic states", "method": {"name": "r²SCAN+rVV10, with Löwdin's projections of the states", "program": "our DFT code", "known_error": "In our tests on 61 crystals, our DFT code and VASP agreed within 0.05 eV on a centre and 1 point on a share nine times in ten, but another choice of orbitals often changes a share by 10 to 60% of itself, and typically moves a centre by 0.1 eV, or by 0.3 for an early metal's d and 0.7 for a metal's p."}, "notes": ["Our DFT code projects the states on free atoms' orbitals, made orthogonal by Löwdin's method, and our own script averages over energy, so counts and shares are approximate.", "A shell's centre is the mean energy of the middle 80% of its filled states, over all its element's atoms, and its marks are the means around their 10% and 90% points. Its count includes its share of the bonds, so a formally empty shell has one too.", "In our tests against measurement (in arXiv:1505.05245 and arXiv:2007.11150), r²SCAN put the d states of Zn and Cd 1.6 to 3.2 eV too high.", "Energies are from the valence-band top, and states are counted down to −17 eV. A shell may have gaps between its marks, so its centre is a mean and needn't be a level. Weight in a distant band can pull a mark far out, and the centre too.", "The shares of the highest filled and the lowest empty state are means over any states that are degenerate with them. Those within 0.3 eV can differ, since a flatter band nearby can outweigh that state.", "These states are calculated without spin–orbit coupling, which would split Br 4p and Rb 4p.", "The remaining notes are on the crystal's structure and ground state.", "The gap of a halide in r²SCAN+rVV10 is typically 25 to 35% too narrow, by our tests."], "caution": "Some of these results are doubtful; see the notes after them.", "structure": {"cell": {"a": 7.487, "b": 9.576, "c": 15.439, "beta": 120.88}, "sites": [["Rb", "4e", 0.1035, 0.0104, 0.3253], ["Rb", "4e", 0.3409, 0.1186, 0.1065], ["Zn", "4e", 0.3272, 0.7246, 0.0777], ["Br", "4e", 0.1012, 0.6875, 0.6332], ["Br", "4e", 0.2169, 0.6691, 0.4165], ["Br", "4e", 0.344, 0.0241, 0.5813], ["Br", "4e", 0.3304, 0.1897, 0.8041]], "relaxed_in": "r²SCAN+rVV10", "starting_structure": "a calculated one from the Materials Project"}, "values": {"filled_shells": {"Rb 4p": {"electrons_per_atom": 6.0, "centre_eV": -9.18, "lower_mark_eV": -9.3, "upper_mark_eV": -9.0}, "Zn 3d": {"electrons_per_atom": 10.0, "centre_eV": -5.29, "lower_mark_eV": -5.4, "upper_mark_eV": -4.7}, "Br 4p": {"electrons_per_atom": 5.7, "centre_eV": -1.1, "lower_mark_eV": -2.8, "upper_mark_eV": -0.3}}, "shares_within_0.3_eV_of_the_valence_band_top_percent": {"Br 4p": 97, "Zn 3d": 2, "the rest": 1}, "shares_within_0.3_eV_of_the_conduction_band_bottom_percent": {"Br 4p": 11, "the rest": 89}, "shares_of_the_highest_filled_state_percent": {"Br 4p": 96, "Zn 3d": 3, "the rest": 1}, "shares_of_the_lowest_empty_state_percent": {"Br 4p": 8, "the rest": 92}}, "ground_state": {"method": "r²SCAN+rVV10", "program": "our DFT code", "energy_above_hull_meV_per_atom": 0, "magnetic_order": "none"}, "notes_on_the_results": {"notes": ["The highest energy at which Rb 4p holds most of the states is −8.98 eV, and the next band begins 3.60 eV above that.", "The rest of the states lies in shells that aren't named, such as most elements' outer s, or in no orbital, as between the atoms. At the conduction-band bottom it is so large that the named shells are a poor description. Most metals' empty p shells aren't projected on, so their neighbours' counts and shares take in part of that weight."]}, "run_times": {"this_property": ["Our DFT code, r²SCAN+rVV10 single point with density of states (28 atoms, 36 k-points, 240-point k-mesh for the density of states): 1.8 min on 16 vCPUs (AMD EPYC)."]}}